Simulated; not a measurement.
{"material": "amorphous Y₂Zr₂O₇ on Ge", "family": "amorphous insulators on silicon, germanium and other cubic channels", "design": {"channel": "Ge", "host": "Zr", "guest": "Y", "share": 0.5, "nitrogen": 0}, "what": "band alignment of amorphous Y₂Zr₂O₇ and Ge(001), as the mean of 10 stacks", "method": "A stack is periodic, with two abrupt interfaces on Ge(001), and has no native oxide, interlayer, hydrogen or fixed charge. The insulator has just enough extra anions to take the electrons of the faces' cut bonds. The insulator was melted and quenched between the faces by the learned potential PET-MAD, with every mass set to 25 u, under restraints that keep the channel whole, its back bonds free of anions, the anions apart and the film unpolarised. Then r²SCAN relaxed it for up to about eight steps at one k-point, with the channel's inner planes held, and lined up the two sides by the potentials at their atoms. The insulator's edges are medians over 6 cells of the glass alone, which PET-MAD quenched and r²SCAN relaxed. They are from PBE0 with 1/ε∞ of exact exchange, in one snapshot of PET-MAD's zero-point and 300 K vibrations. The channel's edges are HSE06's at r²SCAN's lattice, with the valence edge raised as spin–orbit coupling raises r²SCAN's. The code is our DFT code, but for the channel's lattice and spin–orbit shift and the glass's ε∞, which are VASP's. The optical permittivity is from r²SCAN in VASP.", "check_against_measurements": {"summary": "This method failed its check, against internal photoemission from one group on 12 channels and photoemission from seven groups on silicon. Between channels, a change in the insulator's conduction edge over the channel's valence edge was 0.68 eV off (root mean square), where 0.5 was allowed and predicting no change gives 0.70. A change of insulator was 0.69 eV off for electrons, against 0.64, and 0.87 for holes, against 0.92. Without silica, both were about twice as far off as predicting no change. Against internal photoemission, the conduction edges of insulators other than silica lay 0.5 eV too low on silicon, on average, and 0.5 eV too high on germanium. Barriers for holes were 0.7 eV too high on average, and Al₂O₃'s and HfO₂'s on silicon 0.9 to 2.3 eV too high. Nine of the alloy channels weren't compared, SiGe among them. The channel's gap, which the barrier for electrons subtracts, is unchecked, as are the density, the permittivity and the bonds.", "properties": {}}, "caveats": ["The potential feels no long-range field, and it sets where the ions near the interface end up, and so the interface's dipole. Melting eight pairs again in r²SCAN moved their mean barriers by up to 0.7 eV, and the standard errors leave that out.", "A stack has a gap if r²SCAN gives it over 0.3 eV at its one k-point. The others are averaged in, and the mean is unsound if they are the majority.", "By our own rule, a cell is partly crystallised if its cations' strongest Bragg peak is over half a perfect crystal's. Glassy ones have 0.15 to 0.4 of it, and some lie between.", "The hybrid's gaps of these glasses can miss those of real films by about 2 eV either way. Silica's is 9.9 eV against a measured 8.9 (Afanas'ev and Stesmans, 2000)."], "percent_of_stacks_with_a_gap": 100.0, "channel_gap_ev": 0.618, "values": {"electron_barrier_ev": 2.474, "hole_barrier_ev": 2.634, "insulator_gap_ev": 5.727, "density_g_cm3": 5.109, "optical_permittivity": 4.062}, "standard_errors_of_sampling": {"electron_barrier_ev": 0.121, "hole_barrier_ev": 0.097, "insulator_gap_ev": 0.105, "density_g_cm3": 0.079, "optical_permittivity": 0.071}, "standard_deviation_between_stacks_ev": 0.273, "with_the_glass_edges_from": {"r2scan": {"electron_barrier_ev": 1.962, "hole_barrier_ev": 1.725}, "hse06": {"electron_barrier_ev": 2.291, "hole_barrier_ev": 2.442}, "dielectric_dependent_pbe0_at_rest": {"electron_barrier_ev": 2.634, "hole_barrier_ev": 2.816}}, "partly_crystallised_but_counted_with_the_rest": {"stacks": "1 of 10", "cells_of_the_glass": "0 of 6"}, "definitions": "The barrier for holes is the channel's valence edge less the insulator's, and that for electrons is the insulator's conduction edge less the channel's. By our own rule, the glass's valence edge passes over one filled level for every 20 anions, which in oxides usually puts it 0.2 to 0.7 eV under the highest, and with nitrogen can put it further. Its conduction edge passes over up to as many empty levels that are spread over fewer than ten atoms.", "run_times": ["r²SCAN and HSE06 on the channel's crystal in our DFT code (8 atoms): 44 s on 16 vCPUs (Intel Xeon).", "melt, quench and vibrations of the glass with PET-MAD, 6 runs (99 atoms): 1,968 to 2,516 s each on 4 vCPUs (AMD EPYC).", "r²SCAN relaxation of the glass in our DFT code, 6 runs (99 atoms): 97 to 996 s each on 16 vCPUs (AMD EPYC, Intel Xeon).", "levels of the glass in our DFT code, once with HSE06 and twice with dielectric-dependent PBE0, 6 runs (99 atoms): 216 to 471 s each on 16 vCPUs (AMD EPYC, Intel Xeon).", "melt and quench of the insulator on the channel with PET-MAD, 10 runs (225 atoms): 667 to 1,393 s each on 16 vCPUs (AMD EPYC, Intel Xeon).", "r²SCAN relaxation of the stack in our DFT code, 10 runs (225 atoms): 245 to 589 s each on 16 vCPUs (AMD EPYC, Intel Xeon)."]}